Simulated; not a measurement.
{"compound": "Zn2(C7H14NS2)4", "formula": "C28H56N4S8Zn2", "g_per_mol": 836.0, "ligands_with_charges_guessed_from_their_bond_lengths": {"C7H14NS2": "CCCCCCNC(=S)[S-], bound 2 by 2 S, 2 by 2 S to 2 metal atoms"}, "crystal": "The start is a measured structure (at 100 K, Memon et al., 2006, doi:10.1039/B606661E; COD 7007518). As it's used here, it's in P-1 and is made of molecules, with 1 C28H56N4S8Zn2 in a primitive cell.", "method": "Plane-wave PAW DFT in VASP 6.6.1, at 520 eV, without spin–orbit coupling. rev-vdW-DF2 relaxed the crystal, with its cell and in its starting symmetry unless a mode at Γ proved clearly unstable, and the free molecule. r²SCAN-D4, r²SCAN+rVV10 and, in all but the dearest crystals, PBE0-D4 are single points on those structures. The compound is taken to stay this crystal and to evaporate whole: melting, other crystal forms, the loss of a ligand and decomposition weren't calculated, so a value doesn't show that it can be sublimed. Each molecule is in a cube that keeps it over 9 Å from its images, with a dipole correction. The crystal's k-mesh is 2×2×1 for its energies, in a primitive cell of 7.5×8.3×16.5 Å. PBE0's exact exchange is cut off at 7 Å in both phases. No other size of molecule was tried in the vapour. Its vibrations weren't calculated, so it has no vapour pressure, and the crystal's stability is untested.", "known_errors": ["In a check against measurements, rev-vdW-DF2 met our marks for enthalpies and temperatures, but missed our mark for changes between like compounds. They're mostly halides, carbonyls, cyclopentadienyls and β-diketonates, with no amide or alkoxide. Some vibrations, single points and gases' shapes were redone after its first scores.", "On 69 measured crystals the enthalpy's mean error was 13% in rev-vdW-DF2, 13% in r²SCAN-D4, 19% in r²SCAN+rVV10 and 11% in PBE0-D4, with biases of +8%, +3%, +17% and +3%. Part of that is the measurements', as two of one compound differ by 13% on average, in the 39 that have several. In rev-vdW-DF2 the change between 92 like pairs was off by 14 kJ/mol (81% of its mean size), with the right sign in 40 of the 53 changes of 10 kJ/mol or more.", "On 29, the kelvins at which a measured pressure is reached were off by 8%, 12%, 8% and 12%, in that order of methods, and the pressures by a mean 1.0, 1.6, 1.0 and 1.7 powers of ten. For the 16 metal-organics, hypothetical packings included, log10 of the calculated pressure over the measured one averaged +1.2, +1.9, +0.1 and +2.4, and 9 M(acac)3's entropies of sublimation were 12 to 20% too high, which r²SCAN+rVV10's high enthalpies offset.", "Hypothetical packings were off by 24% in 25 enthalpies and 15% in 6 temperatures, in rev-vdW-DF2. The worst temperature, ZrBr4's, was off by -44%.", "A second DFT program, our DFT code, repeated 44 early crystals' static energies on the same structures. It differed by a mean 1.5% in r²SCAN+rVV10, but was always lower in rev-vdW-DF2: by 4 to 7% for compounds with carbon, and by up to 18% for halides.", "In small crystals, 680 eV (six tested) or finer grids (five) moved the static energies by 0.6% at most. Another 3 Å on the least vacuum and the mesh's least repeat (eleven) moved them by up to 0.3%, or 2% in SbI3. A larger cell for the vibrations moved six crystals' entropies by up to 1.6%, and their lowest optical modes by up to 7%, but in 39 whose first cell had forces of over 0.04 eV/Å it moved the entropy by up to 6%, and in 17 of those a low mode by 10 to 58%. ", "For a random 30 early molecules of over 35 atoms, a longer search of the gas's shapes, from another seed, gained at most 0.6 kJ/mol (0.3% of the static energy). "], "spin": {"net_unpaired_electrons": "0", "about": "No other spin of the crystal's own molecule was calculated. The monomer's spin was chosen separately."}, "sublimation": [{"change": "Zn2(C7H14NS2)4, crystal → Zn2(C7H14NS2)4, gas", "static_energy_kJ_per_mol": {"rev-vdW-DF2": 366.6, "r²SCAN-D4": 325.7, "r²SCAN+rVV10": 369.7, "PBE0-D4": 322.2, "range": "47.5 kJ/mol, 14% of their mean size"}, "enthalpy_at_298_K_kJ_per_mol_guessed_as_2RT_less": {"rev-vdW-DF2": 361.6, "r²SCAN-D4": 320.8, "r²SCAN+rVV10": 364.7, "PBE0-D4": 317.3, "range": "47.4 kJ/mol, 14% of their mean size"}}, {"change": "1/2 Zn2(C7H14NS2)4, crystal → ZnC14H28N2S4 (the monomer), gas", "static_energy_kJ_per_mol": {"rev-vdW-DF2": 223.1, "r²SCAN-D4": 204.4, "r²SCAN+rVV10": 227.8, "PBE0-D4": 204.4, "range": "23.4 kJ/mol, 11% of their mean size"}, "enthalpy_at_298_K_kJ_per_mol_guessed_as_2RT_less": {"rev-vdW-DF2": 218.1, "r²SCAN-D4": 199.5, "r²SCAN+rVV10": 222.9, "PBE0-D4": 199.5, "range": "23.4 kJ/mol, 11% of their mean size"}}], "parts_of_the_first_static_energy_kJ_per_mol": {"parting_the_rigid_molecules_in_rev-vdW-DF2": 378.7, "their_relaxing_in_the_gas_in_rev-vdW-DF2": -12.1, "the_D4_term_of_r²SCAN-D4": 180.9, "the_D4_term_of_PBE0-D4": 308.9}, "in_rev-vdW-DF2": {"mean_bonds_Å": {"measured": {"Zn–S": 2.373}, "relaxed_crystal": {"Zn–S": 2.377}, "gas": {"Zn–S": 2.376}}, "crystal": {"density_g_per_cm3": 1.493, "short_contacts_between_molecules_Å": {"S···H": 2.44, "H···H": 2.17, "S···S": 3.64, "Zn···C": 4.1}, "space_group": "P-1", "hall_symbol": "-P 1", "cell_Å_and_degrees": [7.475, 8.309, 16.516, 97.043, 90.857, 113.706], "fractional_sites": "Zn 0.8485 0.3512 0.3960; S 0.6985 0.0634 0.4321; S 0.7446 0.1546 0.2634; S 0.7175 0.5637 0.4139; S 0.1874 0.5176 0.4224; N 0.5836 0.8225 0.2994; N 0.7416 0.7655 0.5522; C 0.6677 0.9957 0.3277; C 0.7579 0.6189 0.5188; C 0.2488 0.9814 0.9947; C 0.0735 0.5568 0.8855; C 0.5553 0.7456 0.2134; C 0.7549 0.8292 0.6394; C 0.3334 0.1833 0.0119; C 0.9792 0.3558 0.8620; C 0.4636 0.5431 0.2047; C 0.8447 0.0315 0.6559; C 0.3464 0.2573 0.1022; C 0.9578 0.2961 0.7698; C 0.4319 0.4600 0.1151; C 0.8652 0.0944 0.7478; H 0.5491 0.7358 0.3418; H 0.7110 0.8404 0.5130; H 0.2472 0.9348 0.9292; H 0.3361 0.9289 0.0290; H 0.0975 0.9223 0.0132; H 0.2216 0.6145 0.8635; H 0.0868 0.5957 0.9523; H 0.9874 0.6204 0.8583; H 0.6984 0.7940 0.1859; H 0.4618 0.7946 0.1805; H 0.8437 0.7752 0.6716; H 0.6059 0.7755 0.6618; H 0.2441 0.2331 0.9767; H 0.4816 0.2391 0.9893; H 0.8335 0.3007 0.8870; H 0.0662 0.2954 0.8914; H 0.5600 0.4973 0.2379; H 0.3234 0.4974 0.2343; H 0.9895 0.0837 0.6302; H 0.7521 0.0840 0.6245; H 0.4381 0.2106 0.1380; H 0.1992 0.2037 0.1262; H 0.8695 0.3542 0.7393; H 0.1034 0.3504 0.7445; H 0.5732 0.5103 0.0864; H 0.3349 0.5050 0.0817; H 0.9546 0.0373 0.7784; H 0.7192 0.0397 0.7727"}, "gas": {"Zn2(C7H14NS2)4": {"search": "The learned potential OrbMol-v2 relaxed 40 shaken starts, with any groups turned, and no other isomer tried. DFT relaxed the shape that it has in the crystal's start, and the potential's lowest. They ended within 0.3 kJ/mol.", "ligand_atoms_at_bonding_distance": "Zn has 4 S (×2)", "dipole_D": 0.0, "structure_Å": "Zn 1.149 -0.399 -1.596; Zn -1.149 0.399 1.596; S 0.998 -2.709 -2.014; S 3.114 -0.869 -3.013; S -0.998 2.709 2.014; S -3.114 0.869 3.013; S -0.139 1.298 -2.525; S 1.704 0.360 0.566; S -1.704 -0.360 -0.566; S 0.139 -1.298 2.525; N 2.994 -3.469 -3.581; N -2.994 3.469 3.581; N -2.380 2.087 -1.424; N 2.380 -2.087 1.424; C 2.429 -2.433 -2.934; C -2.429 2.433 2.934; C -1.485 1.093 -1.478; C 1.485 -1.093 1.478; C 7.917 -7.471 -7.666; C -7.917 7.471 7.666; C -7.331 6.338 2.392; C 7.331 -6.338 -2.392; C 4.172 -3.382 -4.436; C -4.172 3.382 4.436; C -3.637 2.096 -0.682; C 3.637 -2.096 0.682; C 7.535 -6.092 -7.128; C -7.535 6.092 7.128; C -6.952 4.941 1.902; C 6.952 -4.941 -1.902; C 4.555 -4.761 -4.959; C -4.555 4.761 4.959; C -4.013 3.514 -0.265; C 4.013 -3.514 0.265; C 6.223 -6.104 -6.344; C -6.223 6.104 6.344; C -5.684 4.927 1.049; C 5.684 -4.927 -1.049; C 5.832 -4.730 -5.799; C -5.832 4.730 5.799; C -5.300 3.531 0.561; C 5.300 -3.531 -0.561; H 2.513 -4.365 -3.521; H -2.513 4.365 3.521; H -2.165 2.913 -1.983; H 2.165 -2.913 1.983; H 8.864 -7.439 -8.225; H 8.036 -8.196 -6.845; H 7.141 -7.860 -8.344; H -8.864 7.439 8.225; H -8.036 8.196 6.845; H -7.141 7.860 8.344; H -6.515 6.788 2.981; H -8.230 6.317 3.027; H -7.534 7.013 1.545; H 6.515 -6.788 -2.981; H 8.230 -6.317 -3.027; H 7.534 -7.013 -1.545; H 5.001 -2.939 -3.855; H 3.969 -2.686 -5.270; H -5.001 2.939 3.855; H -3.969 2.686 5.270; H -3.516 1.454 0.203; H -4.435 1.647 -1.304; H 3.516 -1.454 -0.203; H 4.435 -1.647 1.304; H 7.453 -5.375 -7.965; H 8.341 -5.711 -6.476; H -7.453 5.375 7.965; H -8.341 5.711 6.476; H -7.787 4.514 1.318; H -6.814 4.267 2.767; H 7.787 -4.514 -1.318; H 6.814 -4.267 -2.767; H 4.696 -5.449 -4.105; H 3.724 -5.169 -5.564; H -4.696 5.449 4.105; H -3.724 5.169 5.564; H -3.183 3.939 0.326; H -4.137 4.153 -1.160; H 3.183 -3.939 -0.326; H 4.137 -4.153 1.160; H 6.308 -6.819 -5.505; H 5.411 -6.486 -6.991; H -6.308 6.819 5.505; H -5.411 6.486 6.991; H -5.820 5.599 0.181; H -4.844 5.351 1.632; H 5.820 -5.599 -0.181; H 4.844 -5.351 -1.632; H 6.661 -4.331 -5.186; H 5.703 -4.024 -6.640; H -6.661 4.331 5.186; H -5.703 4.024 6.640; H -5.175 2.856 1.428; H -6.131 3.111 -0.037; H 5.175 -2.856 -1.428; H 6.131 -3.111 0.037"}, "ZnC14H28N2S4 (the monomer)": {"search": "The learned potential OrbMol-v2 relaxed 80 shaken starts, with its groups turned and its ligands swung about the metal. DFT relaxed the shape that it has in the crystal's start, and the potential's lowest. The second ended lower, by 6.8 kJ/mol.", "net_unpaired_electrons": 0, "ligand_atoms_at_bonding_distance": "Zn has 4 S", "dipole_D": 0.3, "structure_Å": "Zn 0.216 -0.429 0.295; S 0.951 0.094 2.472; S -0.671 -2.223 1.554; S 1.517 -0.575 -1.671; S -0.981 0.967 -1.184; N 0.045 -1.777 4.103; N 0.279 0.922 -3.510; C 0.093 -1.356 2.828; C 0.283 0.477 -2.243; C -5.515 -2.661 1.811; C 4.098 6.463 -4.803; C -0.716 -2.908 4.621; C 1.319 0.659 -4.502; C -4.713 -1.776 2.764; C 2.905 5.512 -4.892; C -1.927 -2.452 5.445; C 2.491 1.642 -4.417; C -3.783 -2.577 3.675; C 3.283 4.056 -4.615; C -2.980 -1.693 4.630; C 2.099 3.093 -4.694; H 0.515 -1.177 4.780; H -0.476 1.558 -3.757; H -4.844 -3.246 1.161; H -6.174 -2.065 1.162; H -6.145 -3.374 2.366; H 3.804 7.503 -5.008; H 4.551 6.434 -3.799; H 4.880 6.186 -5.528; H -0.042 -3.523 5.241; H -1.021 -3.515 3.757; H 0.843 0.711 -5.495; H 1.671 -0.372 -4.346; H -5.401 -1.170 3.381; H -4.105 -1.060 2.181; H 2.446 5.583 -5.895; H 2.125 5.826 -4.175; H -2.380 -3.348 5.908; H -1.567 -1.823 6.279; H 2.949 1.558 -3.417; H 3.257 1.316 -5.144; H -4.374 -3.307 4.261; H -3.098 -3.165 3.039; H 3.743 3.983 -3.611; H 4.063 3.738 -5.332; H -2.486 -0.887 4.056; H -3.674 -1.187 5.324; H 1.328 3.413 -3.969; H 1.634 3.165 -5.697"}}}, "run_times": ["r²SCAN single point on a molecule, to choose its spin, in VASP (98 atoms): 329 s on 32 vCPUs (AMD EPYC).", "rev-vdW-DF2 relaxation of a crystal and its cell in VASP (98 atoms): 627 s on 16 vCPUs (AMD EPYC).", "single points on a crystal, up to r²SCAN+rVV10, in VASP (98 atoms): 514 s on 16 vCPUs (AMD EPYC).", "single points on a crystal, up to PBE0, in VASP (98 atoms): 2,531 s on 16 vCPUs (Intel Xeon).", "rev-vdW-DF2 single point on a molecule in its crystal's shape, in VASP (98 atoms): 355 s on 32 vCPUs (Intel Xeon).", "a search of a molecule's shapes, with the learned potential OrbMol-v2, 4 runs (49 to 98 atoms): 95 to 555 s each on 8 vCPUs (AMD EPYC, Intel Xeon).", "rev-vdW-DF2 relaxation of a molecule in VASP, 2 runs (98 atoms): 3,143 to 4,282 s each on 32 vCPUs (AMD EPYC).", "single points on a molecule, up to r²SCAN+rVV10, in VASP (98 atoms): 1,562 s on 32 vCPUs (AMD EPYC).", "single points on a molecule, up to PBE0, in VASP (98 atoms): 960 s on 32 vCPUs (AMD EPYC).", "r²SCAN single point on a molecule, to choose its spin, in VASP (49 atoms): 144 s on 16 vCPUs (AMD EPYC).", "rev-vdW-DF2 relaxation of a molecule in VASP, 2 runs (49 atoms): 3,380 to 3,460 s each on 16 vCPUs (AMD EPYC).", "single points on a molecule, up to r²SCAN+rVV10, in VASP (49 atoms): 1,107 s on 16 vCPUs (AMD EPYC).", "single points on a molecule, up to PBE0, in VASP (49 atoms): 528 s on 16 vCPUs (AMD EPYC)."]}